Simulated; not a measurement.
{"formula": "La3Au4Zn7", "space_group": "C2/m", "property": "Mössbauer parameters", "of": {"nucleus": "197Au"}, "method": {"name": "r²SCAN", "program": "dft", "known_error": "Those of linear gold(I) were 11 to 38% too small, and those of square-planar gold(III) up to 1.9 mm/s off, most of all where the measured one is near zero."}, "notes": ["Spin–orbit coupling is left out, which can move the gradients at and beside Au. In our tests it moved some heavy elements' by next to nothing, and Bi's in Bi₂Se₃ by over half.", "Where the asymmetry is near 1, the signs and Vzz's axis say little.", "The line was fitted to shifts from −1.47 to +2.45 mm/s, so one outside that range may be further off."], "values": {"sites": {"Au1": {"isomer_shift_mm_per_s": null, "quadrupole_splitting_mm_per_s": 3.26, "Vzz_1e21_V_per_m2": 30.3, "asymmetry": 0.3, "Vzz_axis": "at 77° to its shortest bond (to Zn)"}, "Au2": {"isomer_shift_mm_per_s": null, "quadrupole_splitting_mm_per_s": -2.67, "Vzz_1e21_V_per_m2": -22.5, "asymmetry": 0.87, "Vzz_axis": "at 30° to its shortest bond (to Zn)"}}}, "structure": {"cell": {"a": 16.184, "b": 4.518, "c": 9.216, "beta": 123.6}, "sites": [["La", "2a", 0, 0, 0], ["La", "4i", 0.2973, 0, 0.2985], ["Au", "4i", 0.1265, 0, 0.8435], ["Au", "4i", 0.3462, 0, 0.7106], ["Zn", "2c", 0, 0, 0.5], ["Zn", "4i", 0.1344, 0, 0.4225], ["Zn", "4i", 0.3341, 0, 0.9857], ["Zn", "4i", 0.4993, 0, 0.3153]], "relaxed_in": "r²SCAN", "starting_structure": "a calculated one from the Alexandria database"}, "ground_state": {"method": "r²SCAN", "program": "dft", "energy_above_hull_meV_per_atom": 4, "magnetic_order": "none"}, "notes_on_the_results": {"notes": ["The parameters are for atoms at rest. Velocities are for the γ ray of 77.3 keV. The splitting has the sign of eQVzz, for the ground level's tabulated quadrupole moment Q of +547 mb (Stone, IAEA, INDC(NDS)-0833, 2021). A site's number counts its element's sites in the structure's order.", "At Au1 the isomer shift comes out as +5.06 mm/s.", "At Au2 the isomer shift comes out as +4.90 mm/s.", "By Löwdin's projections in the DFT code, Au1's d orbitals hold 9.68 electrons, and dxy + dx²−y² − (dxz + dyz)/2 − dz² is +0.02, with z along the axis of Vzz; Au2's d orbitals hold 9.66 electrons, and dxy + dx²−y² − (dxz + dyz)/2 − dz² is 0.00, with z along the axis of Vzz. These counts move charge from anions to cations, so they compare only between sites with like neighbours, and to about 0.03 electron. A positive imbalance makes Vzz more positive, but uneven p orbitals, which aren't counted, often outweigh it.", "The isomer shift is against a source in Pt, from the density at the nucleus by a straight line that is fitted to the measured shifts of 12 sites. It misses those by nearly a fifth of their range, so the shift isn't given as a value."]}, "run_times": {"this_property": ["r²SCAN single point with electric field gradients (14 atoms, 675 k-points): 27 s on 16 vCPUs (Intel Xeon).", "r²SCAN single point with electric field gradients on a coarser k-mesh as a check (14 atoms, 324 k-points): 2.3 min on 4 vCPUs (Intel Xeon).", "r²SCAN single point (14 atoms, 324 k-points): 25 s on 16 vCPUs (AMD EPYC).", "Together these used 23 vCPU-minutes."]}}